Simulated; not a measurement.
{"formula": "RbMgH3", "space_group": "P6_3/mmc", "property": "lattice thermal conductivity", "of": {"temperature_K": 600}, "method": {"name": "the phonons' Boltzmann equation with three-phonon, four-phonon and isotope scattering, and wave-like tunnelling between branches, on forces from r²SCAN", "program": "The DFT code, phono3py 4.13 and FourPhonon 1.3, with our own scripts for the force constants", "known_error": "In our tests near 300 K, some in PBEsol, crystals that were too anharmonic for this method or had imaginary modes came out at 0.3 to 4 times the measured value."}, "notes": ["The crystal is taken as perfectly ordered, and any mixing of its elements on one kind of site, as in a solid solution, would usually lower the conductivity, and greatly if their masses differ widely.", "An element's sites are numbered in the order in which the structure lists them.", "Wavevectors q are in the reciprocal axes of the conventional cell.", "The remaining notes are on the crystal's structure and ground state.", "The gap in r²SCAN is typically 20 to 30% too narrow, by our tests."], "caution": "Some of these results are doubtful; see the notes after them.", "structure": {"cell": {"a": 5.885, "c": 14.271}, "sites": [["Rb", "2b", 0, 0, 0.25], ["Rb", "4f", "1/3", "2/3", 0.0956], ["Mg", "2a", 0, 0, 0], ["Mg", "4f", "1/3", "2/3", 0.654], ["H", "6h", 0.5239, 0.0478, 0.25], ["H", "12k", 0.166, 0.332, 0.5798]], "relaxed_in": "r²SCAN", "starting_structure": "a calculated one from the Materials Project"}, "values": {"conductivity_W_per_m_K": null}, "ground_state": {"method": "r²SCAN", "program": "dft", "energy_above_hull_meV_per_atom": 0, "magnetic_order": "none"}, "notes_on_the_results": {"notes": ["The conductivity isn't settled, since at 600 K the calculated widths of its phonons are on average 9.7% of their frequencies, and we trust this perturbation theory only up to 8%. The fitted force constants give no imaginary phonon.", "The solution itself came to 2.67 W/(m K), as a mean over directions. That and the figures below may be far off, and count as no values. In our tests, crystals that were too anharmonic mostly came out at 0.4 to 0.9 times their measured conductivities, but CuI at 4 times. The force constants were fitted to the forces in 44 randomly displaced supercells, with Born charges found by perturbation theory with r²SCAN.", "By direction, the solution came to 2.62 W/(m K) in the plane of a and b, and 2.76 along c.", "The heat capacity is 2.37 MJ/(m³ K). In displacements as large as classical thermal motion's, the cubic forces are 28% of the harmonic ones. The strongest bonds set that figure, which says little of a loosely held atom. Over all the modes, most of which carry little heat, the phonons' widths are on average 9.7% of their frequencies. Four-phonon collisions make 11% of the scattering of those that carry the heat.", "Half of the heat is carried by phonons below 50 cm⁻¹, and nine tenths below 98, in a spectrum that reaches 1330 and whose widest gap runs from 358 to 487. Half is carried by free paths of over 31 nm, in modes that hold 0.55% of the heat capacity. Half is carried by phonons that are faster than 2.8 km/s, and half by those that live longer than 10 ps. These medians follow whichever modes still carry the heat, so more scattering can raise them.", "By frequency, 49% of the heat is carried below 50 cm⁻¹, and from there, in steps of 25 cm⁻¹, the shares are 35, 6, 0, 0, 0, 2, 2 and 1%, with 4% above 250. By branch, counted from the lowest at each wavevector, the first 6 carry 19, 28, 22, 5, 11 and 1%, and the other 84 together 13%.", "These are the 8 modes with the largest shares of the heat on this mesh of 147 wavevectors, each with its number of equivalent wavevectors, its frequency, speed and lifetime, and their joint share: branch 2 at q = (1/7, 0, 1/3), ×12, 41 cm⁻¹, 3.0 km/s, 21 ps, 10.7%; branch 3 at q = (1/7, 0, 0), ×6, 47 cm⁻¹, 4.6 km/s, 14 ps, 10.4%; branch 5 at q = (1/7, 0, 1/3), ×12, 57 cm⁻¹, 3.9 km/s, 9.4 ps, 8.4%; branch 3 at q = (0, 0, 1/3), ×2, 42 cm⁻¹, 4.9 km/s, 28 ps, 7.3%; branch 1 at q = (1/7, 0, 1/3), ×12, 37 cm⁻¹, 2.8 km/s, 12 ps, 5.2%; branch 2 at q = (1/7, 0, 0), ×6, 29 cm⁻¹, 3.0 km/s, 16 ps, 4.9%; branch 1 at q = (1/7, 0, 0), ×6, 28 cm⁻¹, 2.8 km/s, 15 ps, 3.9%; branch 2 at q = (1/7, 1/7, 1/3), ×12, 53 cm⁻¹, 2.3 km/s, 10 ps, 2.4%. The modes nearest Γ also stand for the longer waves that the mesh misses, so their shares, and those of the lowest frequencies, depend on the mesh.", "It would be 11% higher without four-phonon scattering, 2% higher with one isotope of each element, and 1% higher by relaxation times. Tunnelling between modes gives 20% of it, or 0.53 W/(m K), which is left out of the shares of the heat above. Our own correction for the longest sound waves, which phono3py's mesh samples poorly, gives 17% of the conductivity. In grains of 100 nm, whose walls scatter every phonon, it is 2.05 W/(m K), or 77% as much. That includes 0.53 W/(m K) of tunnelling, which was calculated again with the walls' scattering added to the modes' widths. Of the heat in those grains, tunnelling aside, half is carried below 55 cm⁻¹ and nine tenths below 201, and the lowest three branches carry 62%. With tunnelling, the conductivity within such a grain is 2.08 W/(m K) along a, 2.08 along b and 2.00 along c. Tunnelling isn't calculated again for the mean values without four-phonon scattering and with one isotope of each element, but is held at 0.53 W/(m K).", "By the fitted force constants, the lowest optical mode at Γ is 61 cm⁻¹, moving the atoms mostly perpendicular to c, with 89% of its kinetic energy on Rb (54% on Rb1 and 35% on Rb2); and the lowest mode of the waves that double the cell, at A, is 34 cm⁻¹, moving the atoms mostly perpendicular to c, with 79% of its kinetic energy on Rb (52% on Rb2 and 27% on Rb1) and 19% on Mg (13% on Mg2). Under 40 cm⁻¹ the fit can be off by tens of cm⁻¹, and can hide a weak instability. A mode can be low because its atoms are heavy, so these shares needn't show which atom is held most loosely.", "At 600 K its phonons are strongly damped. Heat then also shifts their frequencies, which is left out, and can change the value by a third or more. Hydrogen's zero-point motion is large, and its effect on the force constants is left out. In our test, r²SCAN gave LiH 1.5 times its measured conductivity, and NaH 3 times a pressed pellet's.", "A separate calculation of its harmonic spectrum, by frozen waves, found no imaginary mode at its own wavevectors."]}, "run_times": {"this_property": ["Drawing of randomly displaced supercells: 2 s on 4 vCPUs (AMD EPYC).", "r²SCAN single point, 48 runs: from 8 s (120 atoms, 3 k-points) to 30 s (150 atoms, 8 k-points) on 16 vCPUs (AMD EPYC), summing to 12 min.", "r²SCAN DFPT permittivity and Born charges with their ground state (30 atoms, 32 k-points, further k-points of its own for the field's response): 18 s on 16 vCPUs (AMD EPYC).", "phono3py and FourPhonon, phonon Boltzmann transport with three-phonon scattering and randomly sampled four-phonon processes, after a fit of force constants to given forces (30 atoms, 147 three-phonon q-points): 3.1 min on 16 vCPUs (AMD EPYC).", "Together these used 4.2 vCPU-hours."]}}